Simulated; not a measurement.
{"formula": "TiFeAl", "space_group": "Pnma", "property": "electric field gradients and quadrupole couplings", "method": {"name": "r²SCAN", "program": "dft", "known_error": "In our tests on 74 crystals, none a known magnet or with a U, 83 quadrupole couplings lay typically 10% from the measured ones, but small ones can be far off, and in four salts with nearly degenerate d orbitals Fe's Mössbauer splittings were mostly 1.6 to 3 times too large."}, "notes": ["The gradients are for atoms at rest. Vzz is the tensor's principal value of largest size. A coupling is the size of eQVzz/h, for the isotope's tabulated quadrupole moment Q (Stone, IAEA, INDC(NDS)-0833, 2021).", "The gradients are those of the magnetic state, whose order, uneven filling of the orbitals or slight distortion can give a site a gradient or an asymmetry that the structure's symmetry forbids. Where it makes a site's atoms differ, the largest is given. An NQR line leaves out the hyperfine field of that order, which would split it.", "The remaining notes are on the crystal's structure and ground state.", "r²SCAN puts the magnetic metals Cr, Fe and Co too low in energy beside many of their compounds, so one that has been made can seem unstable, most of all where that element is among its competing phases.", "r²SCAN can give a metal moments that are too large, or that the real one lacks, and can choose the wrong order."], "caution": "Some of these results are doubtful; see the notes after them.", "structure": {"cell": {"a": 5.37, "b": 4.176, "c": 7.575}, "sites": [["Ti", "4c", 0.0271, 0.25, 0.2223], ["Fe", "4c", 0.1828, 0.25, 0.9078], ["Al", "4c", 0.181, 0.25, 0.5734]], "relaxed_in": "r²SCAN", "starting_structure": "a calculated one from the Open Quantum Materials Database"}, "values": {"sites": {"Ti": {"Vzz_1e21_V_per_m2": 1.91, "asymmetry": 0.06, "isotope": "49Ti", "quadrupole_coupling_size_MHz": 11.4, "highest_NQR_line_MHz": 2.45}, "Fe": {"Vzz_1e21_V_per_m2": 5.65, "asymmetry": 0.05}, "Al": {"Vzz_1e21_V_per_m2": 1.79, "asymmetry": 0.46, "Vzz_axis": "at 67° to its shortest bond (to Fe)", "isotope": "27Al", "quadrupole_coupling_size_MHz": 6.35, "highest_NQR_line_MHz": 1.83}}}, "ground_state": {"method": "r²SCAN", "program": "dft", "energy_above_hull_meV_per_atom": 71, "magnetic_order": "ferrimagnetic"}, "notes_on_the_results": {"notes": ["By Löwdin's projections, Al's p orbital along the axis of Vzz holds 0.82 electrons, and the two across it 0.93 each on average. These counts move charge from anions to cations, so they compare only between sites with like neighbours, and to about 0.03 electron. In our tests an imbalance of under 0.2 electron followed the gradient poorly.", "At Ti and Fe, a coarser mesh of k-points may change the gradient by up to a quarter, or by 0.04 × 10²¹ V/m² where it is small.", "The remaining notes are on the crystal's structure and ground state.", "Another structure of this formula, one from the Materials Project in space group Amm2, lies 46 meV per atom below the crystal."]}, "run_times": {"this_property": ["r²SCAN single point with electric field gradients, 2 runs (12 atoms, spin-polarised): 34 s (504 k-points) and 74 s (1,056 k-points) on 16 vCPUs (Intel Xeon).", "r²SCAN single point (12 atoms, 560 k-points, spin-polarised): 67 s on 16 vCPUs (Intel Xeon).", "Together these used 47 vCPU-minutes."]}}